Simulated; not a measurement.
{"formula": "CsLi2Cu2Br6", "space_group": "C2/m", "property": "plasma frequency and Fermi velocity", "method": {"name": "r²SCAN+U+rVV10 (U = 3 eV on Cu)", "program": "The DFT code and BoltzTraP2 26.3.1", "known_error": "In our tests on 28 metals, its plasma frequencies missed the measured ones by 13% in the median and were mostly too high, most of all in the magnets Fe and FeSn, at 1.7 and 2.6 times the measured."}, "notes": ["BoltzTraP2 interpolated the bands from 533 irreducible k-points. The sums over the Fermi surface are at 300 K, without spin–orbit coupling. The plasma frequency is Drude's, unscreened. All electrons are taken to have one mean free path λ, which isn't calculated. Correlations that make electrons heavier are left out.", "These figures depend on the U, and this method can leave a real Mott insulator metallic.", "These are the figures of the magnetic order that is given, and can change much with that order.", "The remaining notes are on the crystal's structure and ground state.", "r²SCAN+U+rVV10 can choose the wrong magnetic order, or give one to a crystal that really has none."], "caution": "Some of these results are doubtful; see the notes after them.", "values": {"plasma_frequency_eV": 1.43, "rms_fermi_velocity_1e5_m_per_s": 4.33, "resistivity_times_mean_free_path_1e-16_ohm_m2": 104, "lowest_plasma_frequency_eV": 0.04, "highest_plasma_frequency_eV": 2.47, "resistivity_times_mean_free_path_along_best_axis_1e-16_ohm_m2": 34.9, "resistivity_times_mean_free_path_along_worst_axis_1e-16_ohm_m2": null}, "structure": {"cell": {"a": 13.235, "b": 5.241, "c": 8.169, "beta": 93.88}, "sites": [["Cs", "2a", 0, 0, 0], ["Li", "4i", 0.3678, 0, 0.5522], ["Cu", "4i", 0.2666, 0, 0.1694], ["Br", "4i", 0.1639, 0, 0.4011], ["Br", "4i", 0.2616, 0, 0.8691], ["Br", "4i", 0.4479, 0, 0.2782]], "relaxed_in": "r²SCAN+U+rVV10 (U = 3 eV on Cu)", "starting_structure": "a calculated one from the Alexandria database"}, "ground_state": {"method": "r²SCAN+U+rVV10", "program": "dft", "energy_above_hull_meV_per_atom": 33, "magnetic_order": "antiferromagnetic", "kind_of_order_is_decided_in_this_method": false}, "notes_on_the_results": {"notes": ["The plasma frequency is 2.47 eV along b, 0.16 along c and 0.04 normal to the bc plane, with a root mean square of 1.43. On their own k-mesh, these sums have 0.11 states per eV and atom at the Fermi level.", "The resistivity times λ is 34.9 × 10⁻¹⁶ Ω m² along b, 8100 along c and over 100000 normal to the bc plane, with a harmonic mean of 104. A product of over 999 isn't given as a value, since it is only rough, and the k-mesh's noise can make it far too low.", "A plasma frequency under 0.2 eV may be mostly the k-mesh's noise.", "Its free electrons move almost only along one direction. Such a metal often opens a gap by a Peierls distortion, which needs a larger cell or less symmetry than the relaxation allows.", "The remaining notes are on the crystal's structure and ground state.", "The crystal's relaxation began in space group P-1 with 11 atoms in the primitive cell, and ended within 0.03 Å of the higher symmetry of space group C2/m.", "The magnetic order is undecided, since the lowest states are too close to rank with confidence.", "The ground state's Fermi level lies about 0.5 eV below a gap of about 3.4 eV, with 2 holes between them for every 22 atoms.", "The crystal comes out as a metal with its U, which suits insulators: a U favours moments, and an order of charges or orbitals that would open a gap can be missed."]}, "run_times": {"this_property": ["r²SCAN+U+rVV10 single point with band energies, 6 runs (22 atoms, 200 k-points, spin-polarised): from 76 s to 3.2 min (both of those: bands at 320 k-points) on 16 vCPUs, summing to 13 min.", "BoltzTraP2, band interpolation and Boltzmann transport, 3 runs (22 atoms, 8 bands): from 2 s (71 irreducible k-points) to 5 s (533 irreducible k-points) on 4 vCPUs (AMD EPYC), summing to 10 s.", "Together these used 3.6 vCPU-hours."]}}